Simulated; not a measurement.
{"formula": "Ba2Pt3AuIn4", "space_group": "P-4m2", "property": "relaxed structure and formation energy", "method": {"name": "r²SCAN", "program": "our DFT code", "known_error": "On alloys and other crystals with few anions or none in our tests, it missed measured formation enthalpies by 0.05 eV per atom and volumes by 1.5% on average. Its competing phases and elements may have used any of our builds. Put on one zero, their energies agreed within 0.13 meV per atom in nine of ten, but about one magnetic run in fifty ended in another state."}, "notes": ["A learned potential took the relaxation's first steps, and DFT finished it. No distortion of lower symmetry was looked for, except any that an order of spins or orbitals brings, so the crystal may be unstable against one.", "The values with spin–orbit coupling rest on a further run, with no atom moved. All the others leave it out. In our tests on six compounds, our DFT code and VASP differed by 0.01 eV per atom on average in the coupling's effect on the formation energy.", "The hull is built from a list of measured and predicted phases of these elements, in the same method. Most of those were relaxed by a learned potential and then loosely by DFT, which in a few left the potential's cell as it was.", "In our tests the cohesive energies of 22 transition metals missed by 0.4 eV per atom on average, and a compound carries its elements' errors in proportion.", "The states at the Fermi level are averaged over about 0.1 eV.", "A label such as Pt1 counts that element's sites, in the structure's order.", "The formation energy is relative to bcc Ba, fcc Pt, fcc Au and tetragonal In.", "Our list of phases has no other structure of this formula, so none was compared."], "structure": {"cell": {"a": 4.902, "c": 10.421}, "sites": [["Ba", "2g", 0, 0.5, 0.2389], ["Pt", "1a", 0, 0, 0], ["Pt", "2g", 0, 0.5, 0.6203], ["Au", "1b", 0.5, 0.5, 0], ["In", "1c", 0.5, 0.5, 0.5], ["In", "1d", 0, 0, 0.5], ["In", "2g", 0, 0.5, 0.8778]], "relaxed_in": "r²SCAN", "before_relaxation": {"source": "a calculated one from the Alexandria database", "space_group": "P-4m2", "cell": {"a": 4.93, "c": 10.579}, "sites": [["Ba", "2g", 0, 0.5, 0.2389], ["Pt", "1a", 0, 0, 0], ["Pt", "2g", 0, 0.5, 0.6211], ["Au", "1b", 0.5, 0.5, 0], ["In", "1c", 0.5, 0.5, 0.5], ["In", "1d", 0, 0, 0.5], ["In", "2g", 0, 0.5, 0.8774]]}}, "values": {"formation_energy_eV_per_atom": -0.761, "energy_above_hull_meV_per_atom": 23, "cohesive_energy_eV_per_atom": 4.17, "band_gap_eV": 0.0, "states_at_fermi_level_per_eV_per_atom": 0.49, "unenhanced_sommerfeld_coefficient_mJ_per_K2_per_mol_of_atoms": 1.16, "density_g_per_cm3": 10.05, "volume_Å3_per_atom": 25.04, "magnetic_order": "none", "formation_energy_with_spin_orbit_eV_per_atom": -0.736, "band_gap_with_spin_orbit_eV": 0.0, "states_at_fermi_level_with_spin_orbit_per_eV_per_atom": 0.51, "dimensions_of_bonding": 3, "is_polar": false, "nearest_neighbours_Å": {"Pt–In": 2.68, "Au–In": 2.76, "Ba–Pt": 3.49}, "neighbours": {"Ba": "6 Pt (2 at 3.49 and 4 at 3.76 Å), 2 Au at 3.49 Å and 9 In (4 at 3.66, 4 at 3.67 and 1 at 3.76 Å)", "Pt1": "4 In at 2.76 Å, 4 Au at 3.47 Å and 4 Ba at 3.49 Å", "Pt2": "5 In (1 at 2.68 and 4 at 2.75 Å) and 4 Ba at 3.76 Å", "Au": "4 In at 2.76 Å, 4 Pt at 3.47 Å and 4 Ba at 3.49 Å", "In1 and In2": "4 Pt at 2.75 Å, 4 In at 3.47 Å and 4 Ba at 3.66 Å", "In3": "3 Pt (1 at 2.68 and 2 at 2.76 Å), 2 Au at 2.76 Å and 5 Ba (4 at 3.67 and 1 at 3.76 Å)"}, "lowest_mixture_of_other_formulas": [{"formula": "Ba4Pt9In13", "space_group": "P-6m2", "share_of_atoms": 0.703, "formation_energy_eV_per_atom": -0.765, "structure_is_by_analogy": true}, {"formula": "BaAu2", "space_group": "P6/mmm", "share_of_atoms": 0.15, "formation_energy_eV_per_atom": -0.816, "structure_is_from": "the Materials Project"}, {"formula": "Ba3Pt4In4", "space_group": "Immm", "share_of_atoms": 0.134, "formation_energy_eV_per_atom": -0.833, "structure_is_from": "OQMD"}, {"formula": "Ba2Pt3", "space_group": "Cmce", "share_of_atoms": 0.013, "formation_energy_eV_per_atom": -0.903, "structure_is_from": "OQMD"}], "energy_above_that_mixture_meV_per_atom": 23}, "notes_on_the_results": {"notes": ["No lower state came from starting with parallel spins."]}, "run_times": {"relaxation_and_ground_state": ["The learned potential PET-MAD, first guess at the structure, which DFT may not use (10 atoms): 10 s on 4 vCPUs (AMD EPYC).", "Our DFT code, r²SCAN single point, 5 runs (10 atoms): from 9 s (128 k-points, light settings) to 28 s (384 k-points) on 4 vCPUs (AMD EPYC), summing to 1.9 min.", "Our DFT code, r²SCAN relaxation (10 atoms, 192 k-points, 7 steps): 17 s on 16 vCPUs (AMD EPYC).", "Our DFT code, r²SCAN single point with band energies (10 atoms, 192 k-points, bands at 93 k-points): 16 s on 16 vCPUs (AMD EPYC).", "Our DFT code, r²SCAN single point with density of states (10 atoms, 72 k-points, 576-point k-mesh for the density of states): 51 s on 4 vCPUs (AMD EPYC).", "Our DFT code, r²SCAN+SOC single point with density of states (10 atoms, 72 k-points, 576-point k-mesh for the density of states): 35 s on 16 vCPUs (AMD EPYC).", "Together these used 30 vCPU-minutes."]}}